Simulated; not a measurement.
{"formula": "CsK2Na3I6", "space_group": "C2/m", "property": "orbital make-up of the electronic states", "method": {"name": "r²SCAN+rVV10, with Löwdin's projections of the states", "program": "our DFT code", "known_error": "In our tests on 61 crystals, our DFT code and VASP agreed within 0.05 eV on a centre and 1 point on a share nine times in ten, but another choice of orbitals often changes a share by 10 to 60% of itself, and typically moves a centre by 0.1 eV, or by 0.3 for an early metal's d and 0.7 for a metal's p."}, "notes": ["Our DFT code projects the states on free atoms' orbitals, made orthogonal by Löwdin's method, and our own script averages over energy, so counts and shares are approximate.", "A shell's centre is the mean energy of the middle 80% of its filled states, over all its element's atoms, and its marks are the means around their 10% and 90% points. Its count includes its share of the bonds, so a formally empty shell has one too.", "Energies are from the valence-band top, and states are counted down to −17 eV. A shell may have gaps between its marks, so its centre is a mean and needn't be a level. Weight in a distant band can pull a mark far out, and the centre too.", "The shares of the highest filled and the lowest empty state are means over any states that are degenerate with them. Those within 0.3 eV can differ, since a flatter band nearby can outweigh that state.", "The empty d shell of Cs isn't projected on, so the other atoms' shares take in part of that weight.", "These states are calculated without spin–orbit coupling, which would split Cs 5p and I 5p.", "The remaining notes are on the crystal's structure and ground state.", "The gap of a halide in r²SCAN+rVV10 is typically 25 to 35% too narrow, by our tests.", "With spin–orbit coupling a gap in r²SCAN+rVV10 is usually too narrow, so it needn't be nearer the real one than the gap without."], "caution": "Some of these results are doubtful; see the notes after them.", "values": {"filled_shells": {"Cs 5p": {"electrons_per_atom": 6.0, "centre_eV": -6.97, "lower_mark_eV": -7.1, "upper_mark_eV": -6.8}, "K 3p": {"electrons_per_atom": 6.0, "centre_eV": -12.52, "lower_mark_eV": -12.6, "upper_mark_eV": -12.5}, "I 5p": {"electrons_per_atom": 5.7, "centre_eV": -0.73, "lower_mark_eV": -1.5, "upper_mark_eV": -0.2}}, "shares_within_0.3_eV_of_the_valence_band_top_percent": {"I 5p": 98, "the rest": 2}, "shares_within_0.3_eV_of_the_conduction_band_bottom_percent": {"I 5p": 3, "the rest": 97}, "shares_of_the_highest_filled_state_percent": {"I 5p": 99, "the rest": 1}, "shares_of_the_lowest_empty_state_percent": {"the rest": 100}}, "structure": {"cell": {"a": 21.167, "b": 4.757, "c": 9.796, "beta": 104.89}, "sites": [["Cs", "2a", 0, 0, 0], ["K", "4i", 0.3325, 0, 0.6652], ["Na", "2c", 0, 0, 0.5], ["Na", "4i", 0.334, 0, 0.1716], ["I", "4i", 0.162, 0, 0.5946], ["I", "4i", 0.1785, 0, 0.0741], ["I", "4i", 0.4941, 0, 0.2822]], "relaxed_in": "r²SCAN+rVV10", "starting_structure": "a calculated one from the Alexandria database"}, "ground_state": {"method": "r²SCAN+rVV10", "program": "our DFT code", "energy_above_hull_meV_per_atom": 33, "magnetic_order": "none"}, "notes_on_the_results": {"notes": ["The highest energy at which Cs 5p holds most of the states is −6.87 eV, and the next band begins 5.05 eV above that. The highest energy at which K 3p holds most of the states is −12.47 eV, and the next band begins 1.35 eV above that.", "The rest of the states lies in shells that aren't named, such as most elements' outer s, or in no orbital, as between the atoms. At the conduction-band bottom it is so large that the named shells are a poor description. Most metals' empty p shells aren't projected on, so their neighbours' counts and shares take in part of that weight."]}, "run_times": {"this_property": ["Our DFT code, r²SCAN+rVV10 single point with density of states (12 atoms, 108 k-points, 864-point k-mesh for the density of states): 80 s on 16 vCPUs (Intel Xeon)."]}}